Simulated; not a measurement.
{"formula": "TaV2Au2", "space_group": "I4/mmm", "property": "magnetocrystalline anisotropy and orbital moments", "method": {"name": "r²SCAN with spin–orbit coupling, in the projected form, by second variation, summed by tetrahedra", "program": "dft", "known_error": "On 20 ferromagnetic metals in our tests, given their measured structures and orders, it had the measured easy direction for 16 and the anisotropy constant within a factor of two for 10, but another order can reverse its sign. r²SCAN has no unique form for spins that can tilt. On 60 random magnets with small cells, in the DFT code but with smearing, older PAW data and coarser k-meshes, the spin–orbit part in its multicollinear form, which we trust less, differed from the projected form's by a median of 21%, and had the other sign for 6. In the projected form, second variation came within 10% of self-consistent runs for 56 of the 58 of those that had both."}, "notes": ["With so heavy an element, second variation can be a third off a self-consistent result.", "The anisotropy is for 0 K, and includes the dipolar energy. We haven't tested the orbital moments against measurements.", "The remaining notes are on the crystal's structure and ground state.", "r²SCAN can give a metal moments that are too large, or that the real one lacks, and can choose the wrong order.", "r²SCAN's large moments on V made several metals' volumes over 5% too large in our tests."], "structure": {"cell": {"a": 3.274, "c": 15.145}, "sites": [["Ta", "2a", 0, 0, 0], ["V", "4e", 0, 0, 0.4028], ["Au", "4e", 0, 0, 0.1952]], "relaxed_in": "r²SCAN", "starting_structure": "a calculated one from the Open Quantum Materials Database"}, "values": {"anisotropy_constant_MJ_per_m3": 2.32, "anisotropy_energy_meV_per_magnetic_atom": 0.59, "easy_axis": "[110]", "direction_is_clear_of_the_k_point_error": true, "orbital_moments_μB": {"spins along [110]": {"V": -0.085, "Au": 0.005}, "spins along [1 −1 0]": {"V": -0.067, "Au": 0.007}}}, "ground_state": {"method": "r²SCAN", "program": "dft", "energy_above_hull_meV_per_atom": 24, "magnetic_order": "antiferromagnetic"}, "notes_on_the_results": {"notes": ["In the calculated order, spins are opposed in all of the V–V pairs at 2.95 Å and in all at 3.27 Å. The real crystal's pattern can be another.", "Spin–orbit coupling is added to the collinear state by second variation. In r²SCAN the spin moments within atomic spheres are V ±1.83 μB.", "The easiest direction is [110]. Spins along [1 −1 0] cost 0.59 meV per magnetic atom more, and along c, the hardest, 0.60. The barrier between the first two is K = 2.32 MJ/m³, to within about 0.12 from the k-points and how they are summed. The order has less symmetry than the crystal, and this is for the domain whose spins are reversed by the shortest step along [1 −1 1] and kept by that along [111].", "In meV per magnetic atom, the energy along [1 −1 0] less that along [110] is made of +0.57 from spin–orbit coupling in second variation with smearing, +0.02 from removing the smearing and +0.00 from the dipolar fields between the atoms (without a sample's shape). Half the change in each element's spin–orbit energy is Ta −0.25, V −0.03, Au +0.86. That splits what two elements cause together equally between them, and would add up to the first part if second order were exact.", "Orbital moments are means over a site's atoms, projected on orthogonalised (Löwdin) atomic orbitals, in second variation, and positive where parallel to the atom's spin.", "The dipolar part is summed over the spin density of the run without spin–orbit coupling. It leaves out each atom's field on itself, taking an atom to be all the points that lie nearest to it.", "In its projected form, r²SCAN sees the spin density only along the direction that is being tested, so a tilt of the spins away from that direction has no exchange field.", "The finest k-mesh has 6,912 points. The directions' energies are summed on it by tetrahedra, which have no smearing but converge more slowly with the k-mesh. The density, the spin and orbital moments and the elements' shares have a Gaussian smearing of 0.1 eV. The PAW data and the cutoff, of 462 eV, are the defaults of the DFT code."]}, "run_times": {"this_property": ["r²SCAN single point (10 atoms, 256 k-points, spin-polarised): 67 s on 4 vCPUs (Intel Xeon).", "NumPy and SciPy, dipolar sum over the spin density: 8 s on 4 vCPUs (Intel Xeon).", "r²SCAN single point with force-theorem magnetic anisotropy, continued from the converged state, 3 runs (10 atoms, 256 k-points, spin-polarised): from 2.8 min to 20 min (6,912-point k-mesh for the non-self-consistent bands) on 4 vCPUs (Intel Xeon), summing to 33 min.", "Together these used 2.3 vCPU-hours."]}}